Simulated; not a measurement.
{"formula": "CrNi2Ir", "space_group": "I-4m2", "property": "electric field gradients and quadrupole couplings", "method": {"name": "r²SCAN", "program": "our DFT code", "known_error": "These runs use our DFT code's usual PAW data, as the ground state did."}, "notes": ["The gradients are for atoms at rest. Vzz is the tensor's principal value of largest size. A coupling is the size of eQVzz/h, for the isotope's tabulated quadrupole moment Q (Stone, IAEA, INDC(NDS)-0833, 2021). A site's number counts its element's sites in the structure's order.", "Spin–orbit coupling is left out, which can move the gradients at and beside Ir. In our tests it moved some heavy elements' by next to nothing, and Bi's in Bi₂Se₃ by over half.", "The gradients are those of the magnetic state, whose order, uneven filling of the orbitals or slight distortion can give a site a gradient or an asymmetry that the structure's symmetry forbids. Where it makes a site's atoms differ, the largest is given. An NQR line leaves out the hyperfine field of that order, which would split it.", "The remaining notes are on the crystal's structure and ground state.", "r²SCAN puts the magnetic metals Cr, Fe and Co too low in energy beside many of their compounds, so one that has been made can seem unstable, most of all where that element is among its competing phases.", "r²SCAN can give a metal moments that are too large, or that the real one lacks, and can choose the wrong order."], "caution": "Some of these results are doubtful; see the notes after them.", "structure": {"cell": {"a": 3.621, "c": 7.285}, "sites": [["Cr", "2a", 0, 0, 0], ["Ni", "2b", 0, 0, 0.5], ["Ni", "2c", 0, 0.5, 0.25], ["Ir", "2d", 0, 0.5, 0.75]], "relaxed_in": "r²SCAN", "starting_structure": "a calculated one from the Alexandria database"}, "values": {"sites": {"Cr": {"Vzz_1e21_V_per_m2": -1.43, "asymmetry": 0.82, "isotope": "53Cr", "quadrupole_coupling_size_MHz": 5.2, "highest_NQR_line_MHz": 2.88}, "Ni1": {"Vzz_1e21_V_per_m2": -2.33, "asymmetry": 0.45, "isotope": "61Ni", "quadrupole_coupling_size_MHz": 9.12, "highest_NQR_line_MHz": 4.71}, "Ni2": {"Vzz_1e21_V_per_m2": -0.1, "asymmetry": 0.81, "isotope": "61Ni", "quadrupole_coupling_size_MHz": 0.396, "highest_NQR_line_MHz": 0.219}, "Ir": {"Vzz_1e21_V_per_m2": 0.73, "asymmetry": 0.29, "Vzz_axis": "at right angles to c (towards a neighbouring Ni)", "isotope": "191Ir", "quadrupole_coupling_size_MHz": 14.4, "highest_NQR_line_MHz": 7.3}}}, "ground_state": {"method": "r²SCAN", "program": "our DFT code", "energy_above_hull_meV_per_atom": 42, "magnetic_order": "antiferromagnetic"}, "notes_on_the_results": {"notes": ["By Löwdin's projections in our DFT code, Ir's d orbitals hold 8.02 electrons, and dxy + dx²−y² − (dxz + dyz)/2 − dz² is −0.02, with z along the axis of Vzz. These counts move charge from anions to cations, so they compare only between sites with like neighbours, and to about 0.03 electron. A positive imbalance makes Vzz more positive, but uneven p orbitals, which aren't counted, often outweigh it.", "The gradient at Ir is less sure than the known error says.", "The gradient at Ni1 and Ni2 is less sure than the known error says. In our repeats of gradients over 0.3 × 10²¹ V/m² that passed our other checks, our DFT code's and VASP's sizes differed by over a quarter at 17 of 48 sites of Ni, against 4% of the sites of most other elements.", "At Cr, Ni1 and Ni2, a coarser mesh of k-points may change the gradient by up to a quarter, or by 0.04 × 10²¹ V/m² where it is small.", "Where the asymmetry is near 1, Vzz's sign and axis say little."]}, "run_times": {"this_property": ["Our DFT code, r²SCAN single point with electric field gradients (8 atoms, 4,212 k-points, spin-polarised): 3.2 min on 16 vCPUs (Intel Xeon).", "Our DFT code, r²SCAN single point with electric field gradients on a coarser k-mesh as a check (8 atoms, 1,960 k-points, spin-polarised): 80 s on 16 vCPUs (Intel Xeon).", "Our DFT code, r²SCAN single point (8 atoms, 960 k-points, spin-polarised): 48 s on 16 vCPUs (AMD EPYC).", "Together these used 86 vCPU-minutes."]}}